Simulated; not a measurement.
{"formula": "Mg14CrGa", "space_group": "P-6m2", "property": "altermagnetism and spin splitting", "method": {"name": "r²SCAN", "program": "dft", "known_error": "Its classing of a given order agreed with a second analysis for all 137 antiferromagnets in our tests, so it is as sure as the calculated order and structure."}, "notes": ["These values belong to the calculated collinear order, which may well not be the real one, and another order would have others.", "The remaining notes are on the crystal's structure and ground state.", "r²SCAN puts the magnetic metals Cr, Fe and Co too low in energy beside many of their compounds, so one that has been made can seem unstable, most of all where that element is among its competing phases.", "r²SCAN can give a metal moments that are too large, or that the real one lacks, and can choose the wrong order."], "caution": "The crystal's structure or ground state is in some doubt; see the notes after the results.", "structure": {"cell": {"a": 6.268, "c": 10.08}, "sites": [["Mg", "2g", 0, 0, 0.2493], ["Mg", "3j", 0.8328, 0.1672, 0], ["Mg", "3k", 0.8342, 0.1658, 0.5], ["Mg", "6n", 0.4964, 0.5036, 0.2508], ["Cr", "1c", "1/3", "2/3", 0], ["Ga", "1d", "1/3", "2/3", 0.5]], "relaxed_in": "r²SCAN", "starting_structure": "a calculated one from the Alexandria database"}, "values": {"is_altermagnet": false, "largest_spin_moment_within_a_sphere_μB": 4.09}, "ground_state": {"method": "r²SCAN", "program": "dft", "energy_above_hull_meV_per_atom": 50, "magnetic_order": "antiferromagnetic"}, "notes_on_the_results": {"notes": ["In the calculated order, spins are opposed in 2/3 of the Cr–Cr pairs at 6.27 Å. The real crystal's pattern can be another.", "It isn't an altermagnet, since a translation takes one spin's atoms to the other's, which makes the two spins' bands the same at every k-point. None of the orders that were searched is one.", "The remaining notes are on the crystal's structure and ground state.", "A non-collinear magnetic order, of which none was calculated, is likely to be lower.", "In its magnetic order, a distortion strains the crystal by up to 0.2%, which is averaged out in the structure that is given."]}}